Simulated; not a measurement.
{"formula": "Cs2ZrF6", "space_group": "P-3m1", "property": "point defect", "of": {"defect": "Sc on Zr's site"}, "method": {"name": "r²SCAN supercell at one k-point, searched from several starting structures in PBEsol, relaxed in VASP, given its energies by single points in our DFT code, corrected for its size, and set against HSE06's band edges", "program": "VASP 6.6.1 for the supercells' structures, with our DFT code for their energies, our DFT code for the band edges and the permittivity, and pydefect 0.10.1 for the correction", "known_error": "Twenty-four acceptors' levels were 0.26 eV from measured ones on average, and mostly too deep, and localised holes were up to 0.8 eV too deep; formation energies were 0.5 eV off for Schottky and Frenkel pairs, nearly all in halides, and a like calculation of neutral oxygen vacancies was 0.8 eV off. All those tests but the oxygen vacancies' had VASP's energies for the supercells, and not our DFT code's. The cells weren't relaxed again in our DFT code, which would usually change the energies only slightly. A capture's relaxation and emission peak are more sensitive to that."}, "notes": ["Charges from +1 to −1 were calculated, in a supercell of 54 atoms whose images lie 10.0 Å apart. There, at one mean-value k-point, away from Γ, VASP relaxed ten defect structures with PBEsol, and then, with r²SCAN, the best at each charge that the defect held. A relaxation stops, often at its first step in the second functional, once it is predicted to gain under 4 meV more in the first or 8 meV in the second, and that gain is counted. One that runs out of steps may have up to 50 meV left. The size correction (after Kumagai and Oba) uses a static permittivity of 7.5 to 7.6 by axis.", "Where Sc has a partly filled d or f shell, its levels are less sure, since r²SCAN misplaces such a shell.", "The remaining notes are on the crystal's structure and ground state.", "The gap of a halide in r²SCAN is typically 25 to 35% too narrow, by our tests."], "caution": "Some of these results are doubtful; see the notes after them.", "values": {"host_band_gap_eV": 9.22, "stable_charges": [0, -1], "further_charges_may_be_stable": true, "transition_levels": [{"charges": "0/-1", "above_valence_band_eV": 3.51, "below_conduction_band_eV": 5.71, "kind": "hole localised at the defect"}], "formation_energy_with_fermi_level_at_valence_band_top_eV": {"0": 0.36, "-1": 3.87}, "formation_energy_with_fermi_level_in_mid_gap_eV": -0.74, "growth_for_these_energies": {"favours_the_defect": "most", "chemical_potentials_from_elements_at_0_K_eV": {"Sc": -13.92, "Zr": -16.46}, "in_equilibrium_with": ["F₂ gas at 1000 K and 1 bar", "solid Cs₂ScF₅ (structure by analogy)"]}, "unpaired_electrons": {"0": 1, "-1": 0}, "capture_of_a_carrier": {"charge_before": 0, "captures": "electron", "zero_phonon_line_eV": 5.71, "relaxation_energy_eV": 2.68, "mean_phonon_energy_meV": 49, "huang_rhys_factor": 54.7, "classical_barrier_to_nonradiative_capture_eV": 0.86, "emission_peak_if_radiative_eV": 3.03, "emission_width_at_300_K_eV": 0.99}}, "structure": {"cell": {"a": 6.4, "c": 4.977}, "sites": [["Cs", "2d", "1/3", "2/3", 0.3023], ["Zr", "1a", 0, 0, 0], ["F", "6i", 0.1521, 0.8479, 0.7771]], "relaxed_in": "r²SCAN", "starting_structure": "a measured one from the Crystallography Open Database"}, "ground_state": {"method": "r²SCAN", "program": "our DFT code", "energy_above_hull_meV_per_atom": 0, "magnetic_order": "none"}, "notes_on_the_results": {"notes": ["Aligned by the mean electrostatic potential, HSE06's valence-band top lies 1.06 eV below r²SCAN's, and its conduction-band bottom 0.48 eV above r²SCAN's, whose gap is 7.68 eV with the supercell's settings. Unless it is said below, a deep level stays put while those edges move, so its depth changes by that edge's shift.", "The formation energies and levels are from single points in our DFT code with r²SCAN, at the same k-point, on the structures that VASP relaxed: the perfect cell's and the defect's at charges of +1, 0 and −1, and also as the trapped hole distorts it. The elements' energies are our DFT code's too, as the chemical potentials are. The structures, the spins, the orbitals that decide which states count and the relaxation that follows a capture are VASP's. So are r²SCAN's own gap and band edges above, and the energy by which the perfect crystal traps a carrier, which therefore compares only roughly with the energies here.", "At the level (0/−1) the hole is localised on a pair of F that were 2.80 Å apart. Its energy is taken from the orbital that it empties, in the distorted cell with that orbital filled, since r²SCAN would spread it out, and moves with the valence-band top from r²SCAN to HSE06. It isn't known whether the defect can turn positive, since no starting structure put a second hole into the first one's distortion.", "At a charge of −1, it has 6 F at 2.04 Å, where Zr had 6 F at 2.02 Å. At a charge of 0 the defect has the localised hole. It is shared by two F, which close from 2.80 to 2.00 Å and hold 53% and 46% of its orbital.", "At a charge of 0 the defect can capture an electron from the conduction-band bottom, which frees 5.71 eV. The atoms then move, by 6.9 amu^½ Å in mass-weighted distance, and give 2.68 eV to phonons, so the emission peaks at 3.03 eV. Of that relaxation, 0.57 eV is the correction for the cell's size, mostly for the ions' polarisation beyond it. The motion and its forces are only those within the cell. By the forces that set off that motion, the phonons' mean energy is 49 meV, and so the Huang–Rhys factor is 55. That makes the band 0.85 eV wide at half its height in the cold, and 0.99 eV at 300 K. The two states' parabolas cross 0.86 eV up, which is the classical barrier to capture without light. Any error in HSE06's gap passes into these energies. Stiff modes rule the phonons' mean energy, so the Huang–Rhys factor is a lower bound. The electron is taken from its band's edge, though by this method it first traps itself in this crystal, by 1.42 eV, which would lower the zero-phonon line by as much. In our tests in GaN, this method's emission peaks were 0.15 to 0.9 eV too low.", "These further numbers aren't settled. A state at a charge of +1 isn't counted, since this method can't put a further, loosely held hole on the same footing as the trapped first one. If it is counted, then by r²SCAN's own states, at +1, 0 and −1, without the trapped one, (+1/0) lies 0.97 eV above the valence-band top.", "By this method a hole also traps itself in the perfect crystal, by 1.92 eV, so no more than the rest of its depth binds it to the defect.", "F₂ is taken as no richer than at 1000 K and 1 bar, and all else is at 0 K. With the Fermi level less than 5.35 eV below the conduction-band bottom its energy is below zero, so it would form until it had pushed the Fermi level back.", "Only the nearest neighbours are listed, so longer bonds may be left out. HSE06 often makes so wide a gap too narrow, by a few tenths of an eV or, in the widest, by over 2 eV, so levels may lie further from one edge or both than is given, and one just inside the true gap may be missed. The edges' error also passes into the formation energies of charged states, and of those with a shallow or localised carrier.", "The remaining notes are on the crystal's structure and ground state.", "Learned potentials relaxed some other structures of this formula and put them higher, and DFT didn't calculate them, so one may still be lower."]}, "run_times": {"this_property": ["Our DFT code, r²SCAN single point (9 atoms, 60 k-points): 10 s on 4 vCPUs (Intel Xeon).", "Our DFT code, HSE06 single point with band energies (9 atoms, 36 k-points, bands at 2 k-points): 24 s on 16 vCPUs (Intel Xeon).", "Our DFT code, r²SCAN single point with band energies (9 atoms, 150 k-points, bands at 4 k-points): 12 s on 4 vCPUs (Intel Xeon).", "Our DFT code, r²SCAN DFPT Γ-point phonons, permittivity and Born charges with their ground state (9 atoms, 60 k-points, further k-points of its own for the field's response): 15 s on 16 vCPUs (AMD EPYC).", "pydefect, finite-size charge corrections, 16 runs: 2 to 4 s each on 4 vCPUs, summing to 42 s.", "Our DFT code, r²SCAN single point, 5 runs (54 atoms, 1 k-point): from 34 s to 2.2 min (spin-polarised, charged cell) on 4 vCPUs (Intel Xeon), summing to 6.5 min.", "Our DFT code, r²SCAN single point with band energies (9 atoms, 150 k-points, bands at 16 k-points): 23 s on 4 vCPUs (Intel Xeon).", "Its runs, timed or not, include those on the perfect crystal, and any on an element, but not those behind its hull of competing phases."]}}